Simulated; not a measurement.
{"formula": "Fe5Si2B", "space_group": "I4/mcm", "property": "thermal expansion", "method": {"name": "harmonic phonons by finite displacements in r²SCAN", "program": "Our DFT code for the forces and phonopy 4.13 for the interpolation, with our own scripts for the force constants and sums", "known_error": "In our tests of r²SCAN, 11 of 136 crystals with a measured structure had an imaginary mode, and in 7 crystals whose lowest mode was at 20i to 73i cm⁻¹, VASP's lay within 9 cm⁻¹ of it."}, "notes": ["Its magnetic state has less symmetry than its space group, as has any distortion that comes with it, which can split modes, and where it makes two kinds of one named point, the softer is listed.", "The electrons are smeared by 0.15 eV, which weakens any anomaly that comes from the Fermi surface.", "The k-points can move a metal's low modes far: in our tests a denser mesh raised one by half in one metal, and made a large imaginary one real in another.", "Wavevectors q are in the reciprocal axes of the conventional cell. After ≡ comes the shortest equivalent one.", "The remaining notes are on the crystal's structure and ground state.", "r²SCAN puts the magnetic metals Cr, Fe and Co too low in energy beside many of their compounds, so one that has been made can seem unstable, most of all where that element is among its competing phases.", "r²SCAN can give a metal moments that are too large, or that the real one lacks, and can choose the wrong order."], "caution": "Some of these results are doubtful; see the notes after them.", "values": {"mean_linear_expansion_at_300_K_1e-6_per_K": null}, "structure": {"cell": {"a": 8.72, "c": 4.414}, "sites": [["Fe", "4b", 0, 0.5, 0.25], ["Fe", "16k", 0.0692, 0.2092, 0], ["Si", "8h", 0.1692, 0.6692, 0], ["B", "4a", 0, 0, 0.25]], "relaxed_in": "r²SCAN", "starting_structure": "a calculated one from the Materials Project"}, "ground_state": {"method": "r²SCAN", "program": "our DFT code", "energy_above_hull_meV_per_atom": 45, "magnetic_order": "antiferromagnetic"}, "notes_on_the_results": {"notes": ["No expansion was calculated, since the quasi-harmonic approximation needs every phonon to be real.", "The imaginary modes weren't calculated again with more k-points, although too few can make one where the bands are steep.", "There are imaginary modes at 4 of the 5 wavevectors that were calculated. The lowest calculated mode is 134i cm⁻¹ at the zone-boundary point q = (0, 0, 1) ≡ (1, 0, 0). It has 88% of its kinetic energy on B and 11% on Fe, and moves the atoms mostly along c. B moves furthest. So in r²SCAN the crystal would distort at 0 K, but that functional can invent such a mode in a magnetic metal. In our test it gave a stable ferromagnet (hcp Co) a mode of about 250i cm⁻¹ in two codes, where PBEsol has a real one at 266 cm⁻¹."]}, "run_times": {"this_property": ["Our DFT code, r²SCAN single point, 65 runs (spin-polarised): from 44 s (32 atoms, 180 k-points) to 8.0 min (64 atoms, 90 k-points) on 16 vCPUs, summing to 4.6 h.", "phonopy, phonon spectrum and thermal properties from given force constants (16 atoms): 3 s on 4 vCPUs (AMD EPYC).", "phonopy, phonon density of states from given force constants (16 atoms): 1 s on 4 vCPUs (AMD EPYC).", "Together these used 74 vCPU-hours."]}}